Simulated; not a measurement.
{"series": "Core levels of the products of the adsorption of HCl on NHx-ended silicon nitride", "what_changes": "its form and face", "about": "These values are gathered from the members' own records, and the series may have further members that aren't given here. A pair of members is compared in the methods that have both. The methods disagree on it if two put it in opposite orders, each by more than any stated margin, and it's otherwise too close to tell if one is within that margin. Signs are counted likewise. A percentage is null where the mean size is within the margin. Agreement between methods doesn't show that they're right.", "quantities": [{"quantity": "Cl 2p3/2 binding energy from the clean face's vacuum level, in eV", "methods_and_checks": ["Plane-wave PAW DFT in VASP 6.6.1, as the difference of total energies with and without a core hole, corrected on a surface for the hole's periodic images. Each functional takes the same structure, which r²SCAN+rVV10 in our DFT code relaxed, mostly from a learned potential's proposal. Each element's binding energies are tied to one measured line, so the functionals' agreement on their size shows little, and it's their changes between members that test them. The runs have a frozen core, and on our test molecules r²SCAN's 2p shifts of Al, Si, P and S were on average 6 to 7% larger than all-electron PySCF's, by up to 0.6 eV, and some metals' were off by as large a share or more. A small shift whose initial- and final-state parts nearly cancel can be off by a larger one. A member with unlike atoms of an element gives the sort that its note names. Unless the quantity names an element, that atom can be of another element from one member to the next, as the one that binds comes first. Outside metals each face has its own zero, its vacuum level, so a change of binding energy between faces includes that of their potentials, and spectra wouldn't show it as it stands. Members can differ in their site and coverage, and their own records have the known errors."], "members": [{"member": "β-Si₃N₄(0001) with 6.0 NH₂ and 6.0 NH per nm²", "note": "2p3/2 of Cl (which has no bond to the surface); its sort is unchecked against measurements", "r²SCAN": 201.35, "HSE06": 201.27, "PBEsol": 201.48}, {"member": "β-Si₃N₄(10-10) with 4.5 NH₂ and 4.5 NH per nm²", "note": "2p3/2 of Cl (which has no bond to the surface); its sort is unchecked against measurements", "r²SCAN": 201.39, "HSE06": 201.32, "PBEsol": 201.5}, {"member": "amorphous Si₃N₄ with 4.3 NH₂ and 4.3 NH per nm²", "note": "2p3/2 of Cl (which has no bond to the surface); its sort is unchecked against measurements", "r²SCAN": 200.86, "HSE06": 200.79, "PBEsol": 201.01}], "agreement": {"margin": 0.1, "all methods": {"on_each_member's_sign": {"agree": 3, "disagree": 0}, "on_each_pair's_order": {"agree": 2, "disagree": 0, "too_close_to_tell": 1}}, "HSE06 against r²SCAN": {"on_each_member's_sign": {"agree": 3, "disagree": 0}, "on_each_pair's_order": {"agree": 2, "disagree": 0, "too_close_to_tell": 1}, "mean_difference": -0.0733, "mean_absolute_difference_as_percent_of_the_mean_size": 0.0, "mean_absolute_difference_in_changes_between_members_as_percent_of_their_mean_size": 1.9}, "PBEsol against r²SCAN": {"on_each_member's_sign": {"agree": 3, "disagree": 0}, "on_each_pair's_order": {"agree": 2, "disagree": 0, "too_close_to_tell": 1}, "mean_difference": 0.13, "mean_absolute_difference_as_percent_of_the_mean_size": 0.1, "mean_absolute_difference_in_changes_between_members_as_percent_of_their_mean_size": 7.5}}}, {"quantity": "shift from free HCl's Cl bonded to H, in eV", "methods_and_checks": ["Plane-wave PAW DFT in VASP 6.6.1, as the difference of total energies with and without a core hole, corrected on a surface for the hole's periodic images. Each functional takes the same structure, which r²SCAN+rVV10 in our DFT code relaxed, mostly from a learned potential's proposal. Each element's binding energies are tied to one measured line, so the functionals' agreement on their size shows little, and it's their changes between members that test them. The runs have a frozen core, and on our test molecules r²SCAN's 2p shifts of Al, Si, P and S were on average 6 to 7% larger than all-electron PySCF's, by up to 0.6 eV, and some metals' were off by as large a share or more. A small shift whose initial- and final-state parts nearly cancel can be off by a larger one. A member with unlike atoms of an element gives the sort that its note names. Unless the quantity names an element, that atom can be of another element from one member to the next, as the one that binds comes first. Outside metals each face has its own zero, its vacuum level, so a change of binding energy between faces includes that of their potentials, and spectra wouldn't show it as it stands. Members can differ in their site and coverage, and their own records have the known errors."], "members": [{"member": "β-Si₃N₄(0001) with 6.0 NH₂ and 6.0 NH per nm²", "note": "2p3/2 of Cl (which has no bond to the surface); counted from free HCl's Cl bonded to H; its sort is unchecked against measurements", "r²SCAN": -6.04, "HSE06": -6.12, "PBEsol": -5.91}, {"member": "β-Si₃N₄(10-10) with 4.5 NH₂ and 4.5 NH per nm²", "note": "2p3/2 of Cl (which has no bond to the surface); counted from free HCl's Cl bonded to H; its sort is unchecked against measurements", "r²SCAN": -6.0, "HSE06": -6.07, "PBEsol": -5.89}, {"member": "amorphous Si₃N₄ with 4.3 NH₂ and 4.3 NH per nm²", "note": "2p3/2 of Cl (which has no bond to the surface); counted from free HCl's Cl bonded to H; its sort is unchecked against measurements", "r²SCAN": -6.53, "HSE06": -6.6, "PBEsol": -6.38}], "agreement": {"margin": 0.1, "all methods": {"on_each_member's_sign": {"agree": 3, "disagree": 0}, "on_each_pair's_order": {"agree": 2, "disagree": 0, "too_close_to_tell": 1}}, "HSE06 against r²SCAN": {"on_each_member's_sign": {"agree": 3, "disagree": 0}, "on_each_pair's_order": {"agree": 2, "disagree": 0, "too_close_to_tell": 1}, "mean_difference": -0.0733, "mean_absolute_difference_as_percent_of_the_mean_size": 1.2, "mean_absolute_difference_in_changes_between_members_as_percent_of_their_mean_size": 1.9}, "PBEsol against r²SCAN": {"on_each_member's_sign": {"agree": 3, "disagree": 0}, "on_each_pair's_order": {"agree": 2, "disagree": 0, "too_close_to_tell": 1}, "mean_difference": 0.13, "mean_absolute_difference_as_percent_of_the_mean_size": 2.1, "mean_absolute_difference_in_changes_between_members_as_percent_of_their_mean_size": 7.5}}}, {"quantity": "shift from the substrate's own line, of a surface atom that the species has changed, in eV", "methods_and_checks": ["Plane-wave PAW DFT in VASP 6.6.1, as the difference of total energies with and without a core hole, corrected on a surface for the hole's periodic images. Each functional takes the same structure, which r²SCAN+rVV10 in our DFT code relaxed, mostly from a learned potential's proposal. Each element's binding energies are tied to one measured line, so the functionals' agreement on their size shows little, and it's their changes between members that test them. The runs have a frozen core, and on our test molecules r²SCAN's 2p shifts of Al, Si, P and S were on average 6 to 7% larger than all-electron PySCF's, by up to 0.6 eV, and some metals' were off by as large a share or more. A small shift whose initial- and final-state parts nearly cancel can be off by a larger one. A member with unlike atoms of an element gives the sort that its note names. Unless the quantity names an element, that atom can be of another element from one member to the next, as the one that binds comes first. Outside metals each face has its own zero, its vacuum level, so a change of binding energy between faces includes that of their potentials, and spectra wouldn't show it as it stands. Members can differ in their site and coverage, and their own records have the known errors."], "members": [{"member": "β-Si₃N₄(0001) with 6.0 NH₂ and 6.0 NH per nm²", "note": "1s of surface N bonded to 3 H and Si; its sort is unchecked against measurements", "r²SCAN": 4.25, "HSE06": 4.27, "PBEsol": 3.99}, {"member": "β-Si₃N₄(10-10) with 4.5 NH₂ and 4.5 NH per nm²", "note": "1s of surface N bonded to 3 H and Si; its sort is unchecked against measurements", "r²SCAN": 2.85, "HSE06": 2.85, "PBEsol": 2.62}, {"member": "amorphous Si₃N₄ with 4.3 NH₂ and 4.3 NH per nm²", "note": "1s of surface N bonded to 2 H and 2 Si; its sort is unchecked against measurements", "r²SCAN": 2.37, "HSE06": 2.36, "PBEsol": 2.19}], "agreement": {"margin": 0.1, "all methods": {"on_each_member's_sign": {"agree": 3, "disagree": 0}, "on_each_pair's_order": {"agree": 3, "disagree": 0}}, "HSE06 against r²SCAN": {"on_each_member's_sign": {"agree": 3, "disagree": 0}, "on_each_pair's_order": {"agree": 3, "disagree": 0}, "mean_difference": 0.00333, "mean_absolute_difference_as_percent_of_the_mean_size": 0.3, "mean_absolute_difference_in_changes_between_members_as_percent_of_their_mean_size": 1.6}, "PBEsol against r²SCAN": {"on_each_member's_sign": {"agree": 3, "disagree": 0}, "on_each_pair's_order": {"agree": 3, "disagree": 0}, "mean_difference": -0.223, "mean_absolute_difference_as_percent_of_the_mean_size": 7.1, "mean_absolute_difference_in_changes_between_members_as_percent_of_their_mean_size": 4.3}}}]}